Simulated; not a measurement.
{"formula": "SrIr6In12", "space_group": "R-3m", "property": "optical response and colour of a metal", "method": {"name": "r²SCAN", "program": "dft", "known_error": "In our tests on 21 metals, its reflectance near 633 nm missed the measured one by 4 percentage points in the median, but by 19 to 28 in copper, TiN and AuAl₂, and in an earlier test by 38 in VN."}, "notes": ["The spectrum is that of independent particles, without local fields or spin–orbit coupling. The free electrons' damping isn't calculated, but taken as 0.1 eV. The transitions between bands are smeared by 0.1 eV, and their lifetimes, which would smooth peaks and dips, are left out.", "A reflectance is a flat surface's at normal incidence, and the colour is that of its mirror reflection in daylight. They and ε are means over polarisations. The film is free-standing and has that mean ε, and the sunlight is AM1.5G. The sphere is far smaller than the wavelength, and a value for a range is a mean over photon energy.", "The lowest plasmon is taken as the first energy at which ε₁ rises through zero with an ε₂ under 2, or under 5 if that zero is sharp. The strongest peak of energy loss can lie far higher. Over 8 eV ε₁ often grazes zero, so the plasmon can be many eV wide, and another zero could have counted. Its energy hasn't been tested against measurement."], "values": {"unscreened_plasma_energy_of_free_electrons_eV": 3.38, "least_unscreened_plasma_energy_over_polarisations_eV": 3.2, "polarisation_of_plasmon_and_onset": "none, as they are those of the mean ε", "lowest_plasmon_eV": 12.96, "interband_onset_eV": null, "reflectance_percent": {"450 nm": 47, "550 nm": 49, "633 nm": 52, "650 nm": 52}, "permittivity_at_633_nm": {"ε1": 0.33, "ε2": 18}, "interband_ε2": {"0.5 eV": 78, "0.75 eV": 43, "1 eV": 26, "1.25 eV": 20, "1.5 eV": 19, "2 eV": 18, "3 eV": 11, "5 eV": 7.9}, "colour_CIELAB": {"L*": 76, "a*": 0, "b*": 4, "C*": 4}, "sunlight_absorbed_by_an_opaque_piece_percent": 44, "daylight_through_a_10_nm_film_percent": 28, "width_of_hyperbolic_range_eV": 0.0, "absorption_of_a_small_sphere_in_water_um2_per_um3": {"400 to 700 nm": 18, "700 to 1350 nm": 6.7}, "mean_interband_ε2_from_800_to_2500_nm": 33}, "structure": {"cell": {"a": 12.473, "c": 9.193}, "sites": [["Sr", "3a", 0, 0, 0], ["Ir", "18h", 0.139, 0.861, 0.594], ["In", "18g", 0.3787, 0, 0.5], ["In", "18h", 0.0887, 0.9113, 0.3266]], "relaxed_in": "r²SCAN", "starting_structure": "a calculated one from the Alexandria database"}, "ground_state": {"method": "r²SCAN", "program": "dft", "energy_above_hull_meV_per_atom": 70, "magnetic_order": "none"}, "notes_on_the_results": {"notes": ["The free electrons' plasma energy is 3.38 eV (3.5 across c and 3.2 along c). The mean ε₁ first rises through zero at 1.70 eV, but with an ε₂ of 18 that is too damped to count as a plasmon. The lowest zero that is sharp, or has little loss, is the plasmon at 12.96 eV.", "The mean ε₂ of the transitions between bands is already over 1 at 0.3 eV, the lowest energy that is looked at, so no onset is given. A clear window, in which it stays under 1 just above the plasmon, is looked for only where the plasmon lies under 5 eV.", "At 633 nm, by axis, ε is 1.4 + 21i across c and −1.8 + 13i along c. Depending on the polarisation, it reflects 53% across c and 50% along c, a contrast of 3 points.", "The absorption of a small sphere of it in water has no strong, clear peak between 0.5 and 5 eV, but rises to 65 μm² per μm³ by 5 eV. The sphere's plasmon needs ε₁ near −3.5 and a small ε₂.", "From 2.19 eV to 3.68 eV, ε₁ is negative for one polarisation and positive for another, and that is the widest of several such stretches. But to count as hyperbolic it has to be larger in size than ε₂ in both, and no such range is 0.05 eV wide. Within that stretch it comes nearest at 2.39 eV, where ε is −1.6 + 17i across c and 1.1 + 13i along c."]}, "run_times": {"this_property": ["r²SCAN single point with independent-particle optics (19 atoms, 180 k-points, 288 bands, k·p interpolation between the k-points): 2.1 min on 16 vCPUs (Intel Xeon)."]}}